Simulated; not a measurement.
{"formula": "SiS2", "space_group": "P2_1/c", "property": "spin–orbit splittings at the band edges", "method": {"name": "r²SCAN with spin–orbit coupling", "program": "dft", "known_error": "In our tests on 11 semiconductors with no atom heavier than tellurium, r²SCAN's split-off energies were typically 5% under the measured ones (in Carrier and Wei, arXiv:cond-mat/0403409), while its gaps are usually too narrow, and its spin splittings have had only one test against measurement (Sakano et al., arXiv:1205.3005)."}, "notes": ["The bands, and so the gap, were made self-consistent with spin–orbit coupling, with no atom moved.", "The crystal has an inversion, which with time reversal keeps every level twofold, so no band's spins are split.", "Coordinates of k are in the reciprocal axes of the conventional cell.", "The remaining notes are on the crystal's structure and ground state.", "The gap in r²SCAN+rVV10 is typically 20 to 30% too narrow, by our tests."], "structure": {"cell": {"a": 6.191, "b": 7.816, "c": 5.843, "beta": 103.74}, "sites": [["Si", "4e", 0.1223, 0.1352, 0.117], ["S", "4e", 0.2287, 0.6064, 0.5114], ["S", "4e", 0.252, 0.1412, 0.4902]], "relaxed_in": "r²SCAN+rVV10", "starting_structure": "a calculated one from the Materials Project"}, "values": {"r²SCAN_gap_without_the_coupling_eV": 3.4, "r²SCAN_gap_with_the_coupling_eV": 3.4, "valence_top_at": "near k = (0.36, 0.38, 0.4)", "conduction_bottom_at": "Γ", "valence_spin_splitting_meV": 0, "valence_spin_splitting_coefficient_α_eV_Å": 0, "conduction_spin_splitting_meV": 0, "conduction_spin_splitting_coefficient_α_eV_Å": 0}, "ground_state": {"method": "r²SCAN+rVV10", "program": "dft", "energy_above_hull_meV_per_atom": 0, "magnetic_order": "none"}, "notes_on_the_results": {"notes": ["Without the coupling, neither edge is a threefold level that lies clear of the other bands, so no split-off energy is given."]}, "run_times": {"this_property": ["r²SCAN single point, 2 runs (12 atoms): 7 s (36 k-points) and 20 s (150 k-points) on 4 vCPUs (Intel Xeon).", "r²SCAN single point with band energies (12 atoms, 36 k-points, bands at 109 k-points): 6 s on 16 vCPUs (AMD EPYC).", "r²SCAN single point with band energies (12 atoms, 36 k-points, bands at 20 k-points): 7 s on 4 vCPUs (AMD EPYC).", "r²SCAN+SOC single point with band energies (12 atoms, 36 k-points, with a search for the band edges): 2.2 min on 16 vCPUs (AMD EPYC).", "Together these used 39 vCPU-minutes."]}}